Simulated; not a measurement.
{"series": "Ions by the loss of Cl from BCl(NMe2)ₙ, in the gas", "what_changes": "the number of NMe2 ligands, n", "about": "These values are gathered from the members' own records, and the series may have further members that aren't given here. A pair of members is compared in the methods that have both. The methods disagree on it if two put it in opposite orders, each by more than any stated margin, and it's otherwise too close to tell if one is within that margin. Signs are counted likewise. A percentage is null where the mean size is within the margin. Agreement between methods doesn't show that they're right.", "quantities": [{"quantity": "the threshold at 0 K of dissociative attachment, with the electron on what is lost, in eV", "methods_and_checks": ["A threshold is the least energy that an electron has to bring for the parts at rest, with no barrier or resonance calculated, and a negative one means that the step gives out energy. Single points in PySCF, in a triple-zeta basis with diffuse functions (quadruple zeta for CCSD(T)), on ωB97X-D3(BJ) structures, with a shared spin–orbit shift and, unless the value is vertical, zero-point energy. A member may never have been made. Each ion has the lowest form that any start reached. Other isomers weren't searched for, and may lie lower. Thresholds of attachment aren't checked against measurements."], "members": [{"member": "e⁻ + BCl → B + Cl⁻", "ωB97M-V": 1.75, "PBE0-D3(BJ)": 1.73, "r²SCAN-D4": 1.68, "B2GP-PLYP-D3(BJ)": 1.62, "CCSD(T)": 1.68}, {"member": "e⁻ + BCl(NMe2) → B(NMe2) + Cl⁻", "ωB97M-V": 0.06, "PBE0-D3(BJ)": 0.51, "r²SCAN-D4": 0.57, "B2GP-PLYP-D3(BJ)": 0.28, "CCSD(T)": 0.12}, {"member": "e⁻ + BCl(NMe2)2 → B(NMe2)2 + Cl⁻", "ωB97M-V": 1.74, "PBE0-D3(BJ)": 1.61, "r²SCAN-D4": 1.5, "B2GP-PLYP-D3(BJ)": 1.65, "CCSD(T)": 1.68}], "agreement": {"margin": 0.05, "all methods": {"on_each_member's_sign": {"agree": 3, "disagree": 0}, "on_each_pair's_order": {"agree": 2, "disagree": 0, "too_close_to_tell": 1}}, "PBE0-D3(BJ) against ωB97M-V": {"on_each_member's_sign": {"agree": 3, "disagree": 0}, "on_each_pair's_order": {"agree": 2, "disagree": 0, "too_close_to_tell": 1}, "mean_difference": 0.1, "mean_absolute_difference_as_percent_of_the_mean_size": 16.9, "mean_absolute_difference_in_changes_between_members_as_percent_of_their_mean_size": 34.3}, "r²SCAN-D4 against ωB97M-V": {"on_each_member's_sign": {"agree": 3, "disagree": 0}, "on_each_pair's_order": {"agree": 2, "disagree": 0, "too_close_to_tell": 1}, "mean_difference": 0.0667, "mean_absolute_difference_as_percent_of_the_mean_size": 23.1, "mean_absolute_difference_in_changes_between_members_as_percent_of_their_mean_size": 44.4}, "B2GP-PLYP-D3(BJ) against ωB97M-V": {"on_each_member's_sign": {"agree": 3, "disagree": 0}, "on_each_pair's_order": {"agree": 2, "disagree": 0, "too_close_to_tell": 1}, "mean_difference": 0.0, "mean_absolute_difference_as_percent_of_the_mean_size": 12.4, "mean_absolute_difference_in_changes_between_members_as_percent_of_their_mean_size": 20.7}, "CCSD(T) against ωB97M-V": {"on_each_member's_sign": {"agree": 3, "disagree": 0}, "on_each_pair's_order": {"agree": 2, "disagree": 0, "too_close_to_tell": 1}, "mean_difference": -0.0233, "mean_absolute_difference_as_percent_of_the_mean_size": 5.4, "mean_absolute_difference_in_changes_between_members_as_percent_of_their_mean_size": 7.7}}}, {"quantity": "the threshold at 0 K of dissociative ionisation, in eV", "methods_and_checks": ["A threshold is the least energy that an electron has to bring for the parts at rest, with no barrier or resonance calculated, and a negative one means that the step gives out energy. Single points in PySCF, in a triple-zeta basis with diffuse functions (quadruple zeta for CCSD(T)), on ωB97X-D3(BJ) structures, with a shared spin–orbit shift and, unless the value is vertical, zero-point energy. A member may never have been made. Each ion has the lowest form that any start reached. Other isomers weren't searched for, and may lie lower. The check that follows covers only the members that are marked as within it. On 16 measured thresholds of dissociative ionisation (of halomethanes, three hydrides and three carbonyls), ωB97M-V is off by a mean of 0.25 eV (2.1%), which passes the limit of 3% that was set beforehand, as do its trends."], "members": [{"member": "e⁻ + BCl → B⁺ + Cl + 2 e⁻", "ωB97M-V": 13.59, "PBE0-D3(BJ)": 13.89, "r²SCAN-D4": 14.02, "B2GP-PLYP-D3(BJ)": 13.59, "CCSD(T)": 13.44}, {"member": "e⁻ + BCl(NMe2) → B(NMe2)⁺ + Cl + 2 e⁻", "ωB97M-V": 12.07, "PBE0-D3(BJ)": 12.19, "r²SCAN-D4": 12.16, "B2GP-PLYP-D3(BJ)": 11.99, "CCSD(T)": 12.06}, {"member": "e⁻ + BCl(NMe2)2 → B(NMe2)2⁺ + Cl + 2 e⁻", "ωB97M-V": 10.13, "PBE0-D3(BJ)": 10.15, "r²SCAN-D4": 10.17, "B2GP-PLYP-D3(BJ)": 10.0, "CCSD(T)": 10.14}], "agreement": {"margin": 0.05, "all methods": {"on_each_member's_sign": {"agree": 3, "disagree": 0}, "on_each_pair's_order": {"agree": 3, "disagree": 0}}, "PBE0-D3(BJ) against ωB97M-V": {"on_each_member's_sign": {"agree": 3, "disagree": 0}, "on_each_pair's_order": {"agree": 3, "disagree": 0}, "mean_difference": 0.147, "mean_absolute_difference_as_percent_of_the_mean_size": 1.2, "mean_absolute_difference_in_changes_between_members_as_percent_of_their_mean_size": 8.1}, "r²SCAN-D4 against ωB97M-V": {"on_each_member's_sign": {"agree": 3, "disagree": 0}, "on_each_pair's_order": {"agree": 3, "disagree": 0}, "mean_difference": 0.187, "mean_absolute_difference_as_percent_of_the_mean_size": 1.6, "mean_absolute_difference_in_changes_between_members_as_percent_of_their_mean_size": 11.3}, "B2GP-PLYP-D3(BJ) against ωB97M-V": {"on_each_member's_sign": {"agree": 3, "disagree": 0}, "on_each_pair's_order": {"agree": 3, "disagree": 0}, "mean_difference": -0.07, "mean_absolute_difference_as_percent_of_the_mean_size": 0.6, "mean_absolute_difference_in_changes_between_members_as_percent_of_their_mean_size": 3.8}, "CCSD(T) against ωB97M-V": {"on_each_member's_sign": {"agree": 3, "disagree": 0}, "on_each_pair's_order": {"agree": 3, "disagree": 0}, "mean_difference": -0.05, "mean_absolute_difference_as_percent_of_the_mean_size": 0.5, "mean_absolute_difference_in_changes_between_members_as_percent_of_their_mean_size": 4.6}}}, {"quantity": "the threshold at 0 K of dissociative attachment, with the electron on what remains, in eV", "methods_and_checks": ["A threshold is the least energy that an electron has to bring for the parts at rest, with no barrier or resonance calculated, and a negative one means that the step gives out energy. Single points in PySCF, in a triple-zeta basis with diffuse functions (quadruple zeta for CCSD(T)), on ωB97X-D3(BJ) structures, with a shared spin–orbit shift and, unless the value is vertical, zero-point energy. A member may never have been made. Each ion has the lowest form that any start reached. Other isomers weren't searched for, and may lie lower. Thresholds of attachment aren't checked against measurements."], "members": [{"member": "e⁻ + BCl → B⁻ + Cl", "ωB97M-V": 5.02, "PBE0-D3(BJ)": 4.78, "r²SCAN-D4": 4.68, "B2GP-PLYP-D3(BJ)": 4.91, "CCSD(T)": 4.95}, {"member": "e⁻ + BCl(NMe2)2 → B(NMe2)2⁻ + Cl", "ωB97M-V": 5.33, "PBE0-D3(BJ)": 5.36, "r²SCAN-D4": 5.3, "B2GP-PLYP-D3(BJ)": 5.33, "CCSD(T)": 5.2}], "agreement": {"margin": 0.05, "all methods": {"on_each_member's_sign": {"agree": 2, "disagree": 0}, "on_each_pair's_order": {"agree": 1, "disagree": 0}}, "PBE0-D3(BJ) against ωB97M-V": {"on_each_member's_sign": {"agree": 2, "disagree": 0}, "on_each_pair's_order": {"agree": 1, "disagree": 0}, "mean_difference": -0.105, "mean_absolute_difference_as_percent_of_the_mean_size": 2.6, "mean_absolute_difference_in_changes_between_members_as_percent_of_their_mean_size": 87.1}, "r²SCAN-D4 against ωB97M-V": {"on_each_member's_sign": {"agree": 2, "disagree": 0}, "on_each_pair's_order": {"agree": 1, "disagree": 0}, "mean_difference": -0.185, "mean_absolute_difference_as_percent_of_the_mean_size": 3.6, "mean_absolute_difference_in_changes_between_members_as_percent_of_their_mean_size": 100.0}, "B2GP-PLYP-D3(BJ) against ωB97M-V": {"on_each_member's_sign": {"agree": 2, "disagree": 0}, "on_each_pair's_order": {"agree": 1, "disagree": 0}, "mean_difference": -0.055, "mean_absolute_difference_as_percent_of_the_mean_size": 1.1, "mean_absolute_difference_in_changes_between_members_as_percent_of_their_mean_size": 35.5}, "CCSD(T) against ωB97M-V": {"on_each_member's_sign": {"agree": 2, "disagree": 0}, "on_each_pair's_order": {"agree": 1, "disagree": 0}, "mean_difference": -0.1, "mean_absolute_difference_as_percent_of_the_mean_size": 1.9, "mean_absolute_difference_in_changes_between_members_as_percent_of_their_mean_size": 19.4}}}]}